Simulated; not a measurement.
{"series": "The resistivity of I in place of an atom in conductors for wiring", "what_changes": "the conductor, and the site in a compound", "about": "These values are gathered from the members' own records, and the series may have further members that aren't given here. A pair of members is compared in the methods that have both. The methods disagree on it if two put it in opposite orders, each by more than any stated margin, and it's otherwise too close to tell if one is within that margin. Signs are counted likewise. A percentage is null where the mean size is within the margin. Agreement between methods doesn't show that they're right.", "quantities": [{"quantity": "the added resistivity in the dilute limit, in µΩ·cm per at.%, as a mean over directions", "methods_and_checks": ["The cold residual resistivity of a lone relaxed defect, by plane-wave PAW DFT, with no spin–orbit coupling. This method passed its lab check on elemental metals. The main method differed from the measured residual resistivities of 67 solutes and vacancies, in 12 elemental metals, by 30% on average, where our limit for passing is 35%. The 6 vacancies were off by a factor of 1.6 on average (5 too high), and the 12 solutes in cobalt by a factor of 1.6 on average (11 too low). The worst was a magnetic solute, too low by a factor of 4.9 in r²SCAN, but within a quarter in three other functionals. The main method differed from 6 less certain values, among them Ru's only two, by a factor of 2.3 on average. We found no measurement for Rh, Ir or a compound."], "members": [{"member": "Cu: I on the Cu site", "r²SCAN": 9.36, "PBEsol": 9.2, "RPBE": 9.41, "LAK": 9.61}, {"member": "Ir: I on the Ir site", "r²SCAN": 5.65, "PBEsol": 5.53, "RPBE": 5.55, "LAK": 5.85}, {"member": "Mo: I on the Mo site", "r²SCAN": 7.47, "PBEsol": 7.14, "RPBE": 7.59, "LAK": 8.05}, {"member": "Rh: I on the Rh site", "r²SCAN": 4.35, "PBEsol": 4.47, "RPBE": 4.51, "LAK": 4.32}, {"member": "Ru: I on the Ru site", "r²SCAN": 9.64, "PBEsol": 9.69, "RPBE": 9.93, "LAK": 9.83}, {"member": "Ta: I on the Ta site", "r²SCAN": 6.86, "PBEsol": 6.42, "RPBE": 6.89, "LAK": 7.58}, {"member": "Al: I on the Al site", "note": "Its r²SCAN energy of formation is about 0.3 eV lower than in the small cell, and so may not have converged.", "r²SCAN": 3.81, "PBEsol": 3.16, "RPBE": 3.17, "LAK": 3.89}, {"member": "Co: I on the Co site"}, {"member": "Nb: I on the Nb site", "r²SCAN": 5.97, "PBEsol": 5.69, "RPBE": 5.97, "LAK": 6.47}, {"member": "W: I on the W site", "note": "Spin–orbit coupling, which these values lack, raises the small cell's by 60%.", "r²SCAN": 9.74, "PBEsol": 8.49, "RPBE": 8.82, "LAK": 10.6}]}]}